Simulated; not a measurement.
{"formula": "Na3Ag3CdCl8", "space_group": "R-3m", "property": "band gap", "method": {"name": "HSE06, without phonons or spin–orbit coupling, but for the values that name the coupling", "program": "dft"}, "structure": {"cell": {"a": 7.945, "c": 19.057}, "sites": [["Na", "9d", 0.5, 0, 0.5], ["Ag", "9e", 0.5, 0, 0], ["Cd", "3b", 0, 0, 0.5], ["Cl", "6c", 0, 0, 0.25], ["Cl", "18h", 0.1572, 0.8428, 0.58]], "relaxed_in": "r²SCAN", "starting_structure": "a calculated one from the Alexandria database"}, "values": {"band_gap_eV": 4.15, "gap_type": "direct", "valence_top_at": "Γ", "conduction_bottom_at": "Γ", "least_direct_gap_eV": 4.15, "band_gap_with_spin_orbit_eV": 4.11}, "ground_state": {"method": "r²SCAN", "program": "dft", "energy_above_hull_meV_per_atom": 6, "band_gap_eV": 3.17, "magnetic_order": "none"}, "notes_on_the_results": {"notes": ["The gap with spin–orbit coupling is HSE06's, less the 0.04 eV that the coupling takes from the gap in r²SCAN on this structure.", "The remaining notes are on the crystal's structure and ground state.", "The crystal's relaxation began in space group C2/m with 15 atoms in the primitive cell, and ended within 0.03 Å of the higher symmetry of space group R-3m."], "on_the_method": {"known_error": "In our tests on ten ionic halides to which it gave 4 to 6 eV, HSE06 was 1.1 to 2.6 eV narrower than the measured band gap."}}, "run_times": {"this_property": ["HSE06 single point with band energies (15 atoms, 16 k-points, bands at 3 k-points): 17 s on 16 vCPUs (Intel Xeon).", "r²SCAN+SOC single point with band energies (15 atoms, 3×3×3 k-mesh, with a search for the band edges over many further k-points): 21 s on 16 vCPUs (Intel Xeon).", "Together these used 10 vCPU-minutes.", "Of these, the runs added for a study of the band edges with spin–orbit coupling (methods run: r²SCAN+SOC) used 5.6 vCPU-minutes.", "A calculation may also rest on runs that weren't added for it."]}}